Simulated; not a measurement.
{"formula": "K2MnTiS4", "space_group": "Fddd", "property": "Bader charges", "method": {"name": "r²SCAN+rVV10, with Bader's analysis of the density", "program": "our DFT code", "known_error": "In our tests on over 100 crystals, our DFT code's and VASP's mean charges of an element differed by 0.01 e in the median, and by about 0.3 e at most, in perchlorates, where our DFT code's match a calculation with all the electrons."}, "notes": ["A Bader charge is not an oxidation state: in a salt it's usually smaller, and in an alloy it also counts how the atoms share the space.", "Our own script averages the atoms' charges, and gives any maximum of the density on a bond between two like atoms of a non-metal or metalloid to those atoms.", "The remaining notes are on the crystal's structure and ground state.", "Without a U, the gap in r²SCAN+rVV10 of a compound with moments on an open d shell can be several times too narrow.", "r²SCAN+rVV10 can choose the wrong magnetic order, or give one to a crystal that really has none."], "structure": {"origin_choice": 2, "cell": {"a": 5.766, "b": 12.969, "c": 22.734}, "sites": [["K", "16g", 0.125, 0.125, 0.3033], ["Mn", "8a", 0.125, 0.125, 0.125], ["Ti", "8b", 0.125, 0.125, 0.625], ["S", "32h", 0.1141, 0.2737, 0.8205]], "relaxed_in": "r²SCAN+rVV10", "starting_structure": "a calculated one from the Alexandria database"}, "values": {"mean_charges_e": {"K": 0.85, "Mn": 1.12, "Ti": 1.75, "S": -1.14}, "mean_basin_volumes_Å3": {"K": 23.1, "Mn": 13.4, "Ti": 10.1, "S": 35.7}}, "ground_state": {"method": "r²SCAN+rVV10", "program": "our DFT code", "energy_above_hull_meV_per_atom": 51, "magnetic_order": "antiferromagnetic"}, "run_times": {"this_property": ["Our DFT code, r²SCAN+rVV10 single point with Bader charges (16 atoms, 120 k-points, spin-polarised): 69 s on 16 vCPUs (Intel Xeon)."]}}